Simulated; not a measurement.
{"formula": "Mg2NiPd", "space_group": "Fm-3m", "property": "plasma frequency and Fermi velocity", "method": {"name": "r²SCAN", "program": "The DFT code and BoltzTraP2 26.3.1", "known_error": "In our tests on 28 metals, its plasma frequencies missed the measured ones by 13% in the median and were mostly too high, most of all in the magnets Fe and FeSn, at 1.7 and 2.6 times the measured."}, "notes": ["BoltzTraP2 interpolated the bands from 120 irreducible k-points. The sums over the Fermi surface are at 300 K, without spin–orbit coupling. The plasma frequency is Drude's, unscreened. All electrons are taken to have one mean free path λ, which isn't calculated. Correlations that make electrons heavier are left out.", "These are the figures of the magnetic order that is given, and can change much with that order."], "caution": "The crystal's structure or ground state is in some doubt; see the notes after the results.", "values": {"plasma_frequency_eV": 6.48, "rms_fermi_velocity_1e5_m_per_s": 7.27, "resistivity_times_mean_free_path_1e-16_ohm_m2": 9.72, "spin_polarisation_of_current_percent": 33}, "structure": {"cell": {"a": 6.182}, "sites": [["Mg", "8c", 0.25, 0.25, 0.25], ["Ni", "4a", 0, 0, 0], ["Pd", "4b", 0.5, 0.5, 0.5]], "relaxed_in": "r²SCAN", "starting_structure": "a calculated one from the Alexandria database"}, "ground_state": {"method": "r²SCAN", "program": "dft", "energy_above_hull_meV_per_atom": 56, "magnetic_order": "ferromagnetic", "kind_of_order_is_decided_in_this_method": false}, "notes_on_the_results": {"notes": ["The mean plasma frequency is 5.29 eV for the majority spin and 3.74 eV for the minority spin, which add in squares. In these sums the two spins have 0.21 and 0.24 states per eV and atom, with root-mean-square velocities of 8.74 and 5.72 × 10⁵ m/s. With one relaxation time, the current's spin polarisation is 33%, in favour of the majority spin.", "The remaining notes are on the crystal's structure and ground state.", "The magnetic order is undecided, since the lowest states are too close to rank with confidence. DFT often gives a metal weak moments that the real one lacks, so this one's may not be real."]}, "run_times": {"this_property": ["r²SCAN single point with band energies, 2 runs (4 atoms, 16×16×16 k-mesh, spin-polarised): 12 s (bands at 56 k-points) and 28 s (bands at 120 k-points) on 4 vCPUs (Intel Xeon).", "r²SCAN single point with band energies (4 atoms, 16×16×16 k-mesh, bands at 320 k-points, spin-polarised): 13 s on 16 vCPUs (Intel Xeon).", "BoltzTraP2, band interpolation and Boltzmann transport, 2 runs (4 atoms, 8 bands): 11 s (56 irreducible k-points) and 14 s (120 irreducible k-points) on 4 vCPUs (AMD EPYC).", "Together these used 7.8 vCPU-minutes."]}}